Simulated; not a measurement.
{"formula": "Rb3P6N11", "space_group": "P4_132", "property": "infrared spectrum", "method": {"name": "r²SCAN, from the harmonic vibrations at Γ and the Born charges", "program": "dft", "known_error": "In our tests of r²SCAN on 200 measured infrared and Raman lines of 41 crystals, half of the frequencies were within 1.6% and nine in ten within 7%, soft ones worst, but no intensity was compared with a measurement."}, "notes": ["Only a few kinds of bond are examined in naming a mode's motion, so it may also stretch others.", "The lines are at their harmonic, transverse frequencies. Stability away from Γ wasn't calculated. Intensities are areas, averaged over directions and for a mole of the formula as it's written. A relative one has the largest as 100, and is null where symmetry forbids the line. Only the main shares of the kinetic energy are given.", "The remaining notes are on the crystal's structure and ground state.", "The gap in r²SCAN is typically 20 to 30% too narrow, by our tests."], "values": {"infrared_active_lines": 30, "strongest_line_cm-1": 1113, "its_intensity_km_per_mol": 7182, "total_intensity_km_per_mol": 22992, "highest_polar_longitudinal_frequency_cm-1": 1257, "lines": [{"frequency_cm-1": 45, "symmetry": "E", "relative_intensity": null, "raman_active": true, "kinetic_energy": "Rb 100%"}, {"frequency_cm-1": 46, "symmetry": "T2", "relative_intensity": null, "raman_active": true, "kinetic_energy": "Rb 100%"}, {"frequency_cm-1": 50, "symmetry": "T1", "relative_intensity": 0, "raman_active": false, "kinetic_energy": "Rb 93%"}, {"frequency_cm-1": 55, "symmetry": "A2", "relative_intensity": null, "raman_active": false, "kinetic_energy": "Rb 87%"}, {"frequency_cm-1": 63, "symmetry": "T1", "relative_intensity": 0, "raman_active": false, "kinetic_energy": "Rb 90%"}, {"frequency_cm-1": 72, "symmetry": "A2", "relative_intensity": null, "raman_active": false, "kinetic_energy": "Rb 98%"}, {"frequency_cm-1": 75, "symmetry": "A1", "relative_intensity": null, "raman_active": true, "kinetic_energy": "Rb 99%"}, {"frequency_cm-1": 76, "symmetry": "T1", "relative_intensity": 0, "raman_active": false, "kinetic_energy": "Rb 96%"}, {"frequency_cm-1": 77, "symmetry": "T2", "relative_intensity": null, "raman_active": true, "kinetic_energy": "Rb 99%"}, {"frequency_cm-1": 80, "symmetry": "E", "relative_intensity": null, "raman_active": true, "kinetic_energy": "Rb 78%"}, {"frequency_cm-1": 93, "symmetry": "T1", "relative_intensity": 0, "raman_active": false, "kinetic_energy": "Rb 92%"}, {"frequency_cm-1": 95, "symmetry": "T2", "relative_intensity": null, "raman_active": true, "kinetic_energy": "Rb 94%"}, {"frequency_cm-1": 98, "symmetry": "E", "relative_intensity": null, "raman_active": true, "kinetic_energy": "Rb 96%"}, {"frequency_cm-1": 101, "symmetry": "T2", "relative_intensity": null, "raman_active": true, "kinetic_energy": "Rb 97%"}, {"frequency_cm-1": 113, "symmetry": "A2", "relative_intensity": null, "raman_active": false, "kinetic_energy": "N 53%, P 32%"}, {"frequency_cm-1": 113, "symmetry": "T1", "relative_intensity": 3, "raman_active": false, "kinetic_energy": "Rb 64%, P 19%, N 17%"}, {"frequency_cm-1": 141, "symmetry": "T1", "relative_intensity": 0, "raman_active": false, "kinetic_energy": "N 45%, P 39%, Rb 16%"}, {"frequency_cm-1": 144, "symmetry": "E", "relative_intensity": null, "raman_active": true, "kinetic_energy": "N 43%, P 37%, Rb 20%"}, {"frequency_cm-1": 144, "symmetry": "A1", "relative_intensity": null, "raman_active": true, "kinetic_energy": "P 51%, N 48%"}, {"frequency_cm-1": 167, "symmetry": "T1", "relative_intensity": 0, "raman_active": false, "kinetic_energy": "N 66%, P 32%"}, {"frequency_cm-1": 191, "symmetry": "T2", "relative_intensity": null, "raman_active": true, "kinetic_energy": "N 48%, P 46%"}, {"frequency_cm-1": 217, "symmetry": "E", "relative_intensity": null, "raman_active": true, "kinetic_energy": "N 55%, P 43%"}, {"frequency_cm-1": 218, "symmetry": "T2", "relative_intensity": null, "raman_active": true, "kinetic_energy": "N 63%, P 34%"}, {"frequency_cm-1": 228, "symmetry": "T1", "relative_intensity": 0, "raman_active": false, "kinetic_energy": "N 69%, P 29%"}, {"frequency_cm-1": 232, "symmetry": "E", "relative_intensity": null, "raman_active": true, "kinetic_energy": "N 55%, P 41%"}, {"frequency_cm-1": 261, "symmetry": "T2", "relative_intensity": null, "raman_active": true, "kinetic_energy": "N 67%, P 33%"}, {"frequency_cm-1": 266, "symmetry": "A1", "relative_intensity": null, "raman_active": true, "kinetic_energy": "N 94%"}, {"frequency_cm-1": 269, "symmetry": "T2", "relative_intensity": null, "raman_active": true, "kinetic_energy": "N 53%, P 46%"}, {"frequency_cm-1": 300, "symmetry": "E", "relative_intensity": null, "raman_active": true, "kinetic_energy": "N 62%, P 37%"}, {"frequency_cm-1": 302, "symmetry": "A2", "relative_intensity": null, "raman_active": false, "kinetic_energy": "N 91%"}, {"frequency_cm-1": 316, "symmetry": "T1", "relative_intensity": 0, "raman_active": false, "kinetic_energy": "N 77%, P 23%"}, {"frequency_cm-1": 334, "symmetry": "T1", "relative_intensity": 0, "raman_active": false, "kinetic_energy": "N 87%"}, {"frequency_cm-1": 341, "symmetry": "E", "relative_intensity": null, "raman_active": true, "kinetic_energy": "N 54%, P 46%"}, {"frequency_cm-1": 345, "symmetry": "T2", "relative_intensity": null, "raman_active": true, "kinetic_energy": "N 87%"}, {"frequency_cm-1": 360, "symmetry": "T1", "relative_intensity": 2, "raman_active": false, "kinetic_energy": "P 55%, N 45%"}, {"frequency_cm-1": 364, "symmetry": "T2", "relative_intensity": null, "raman_active": true, "kinetic_energy": "N 79%, P 21%"}, {"frequency_cm-1": 366, "symmetry": "T2", "relative_intensity": null, "raman_active": true, "kinetic_energy": "N 56%, P 44%"}, {"frequency_cm-1": 370, "symmetry": "T1", "relative_intensity": 4, "raman_active": false, "kinetic_energy": "N 64%, P 36%"}, {"frequency_cm-1": 381, "symmetry": "A1", "relative_intensity": null, "raman_active": true, "kinetic_energy": "N 57%, P 43%"}, {"frequency_cm-1": 400, "symmetry": "T2", "relative_intensity": null, "raman_active": true, "kinetic_energy": "N 54%, P 46%"}, {"frequency_cm-1": 407, "symmetry": "T1", "relative_intensity": 0, "raman_active": false, "kinetic_energy": "N 56%, P 44%"}, {"frequency_cm-1": 414, "symmetry": "E", "relative_intensity": null, "raman_active": true, "kinetic_energy": "N 56%, P 44%"}, {"frequency_cm-1": 414, "symmetry": "A2", "relative_intensity": null, "raman_active": false, "kinetic_energy": "N 79%, P 21%"}, {"frequency_cm-1": 430, "symmetry": "T1", "relative_intensity": 0, "raman_active": false, "kinetic_energy": "N 54%, P 46%"}, {"frequency_cm-1": 445, "symmetry": "T2", "relative_intensity": null, "raman_active": true, "kinetic_energy": "N 62%, P 38%"}, {"frequency_cm-1": 446, "symmetry": "T1", "relative_intensity": 0, "raman_active": false, "kinetic_energy": "P 55%, N 45%"}, {"frequency_cm-1": 462, "symmetry": "T2", "relative_intensity": null, "raman_active": true, "kinetic_energy": "N 53%, P 47%"}, {"frequency_cm-1": 464, "symmetry": "E", "relative_intensity": null, "raman_active": true, "kinetic_energy": "N 58%, P 41%"}, {"frequency_cm-1": 471, "symmetry": "A2", "relative_intensity": null, "raman_active": false, "kinetic_energy": "N 55%, P 45%"}, {"frequency_cm-1": 471, "symmetry": "T1", "relative_intensity": 3, "raman_active": false, "kinetic_energy": "N 69%, P 31%"}, {"frequency_cm-1": 502, "symmetry": "A1", "relative_intensity": null, "raman_active": true, "kinetic_energy": "N 67%, P 32%"}, {"frequency_cm-1": 504, "symmetry": "T2", "relative_intensity": null, "raman_active": true, "kinetic_energy": "N 63%, P 37%"}, {"frequency_cm-1": 506, "symmetry": "E", "relative_intensity": null, "raman_active": true, "kinetic_energy": "N 61%, P 39%"}, {"frequency_cm-1": 517, "symmetry": "A2", "relative_intensity": null, "raman_active": false, "kinetic_energy": "N 81%, P 19%"}, {"frequency_cm-1": 528, "symmetry": "T1", "relative_intensity": 16, "raman_active": false, "kinetic_energy": "N 63%, P 37%"}, {"frequency_cm-1": 556, "symmetry": "T1", "relative_intensity": 13, "raman_active": false, "kinetic_energy": "N 70%, P 30%"}, {"frequency_cm-1": 565, "symmetry": "T2", "relative_intensity": null, "raman_active": true, "kinetic_energy": "N 59%, P 41%"}, {"frequency_cm-1": 568, "symmetry": "A1", "relative_intensity": null, "raman_active": true, "kinetic_energy": "N 61%, P 39%"}, {"frequency_cm-1": 572, "symmetry": "T2", "relative_intensity": null, "raman_active": true, "kinetic_energy": "N 61%, P 39%"}, {"frequency_cm-1": 579, "symmetry": "E", "relative_intensity": null, "raman_active": true, "kinetic_energy": "N 71%, P 29%"}, {"frequency_cm-1": 590, "symmetry": "T1", "relative_intensity": 0, "raman_active": false, "kinetic_energy": "N 61%, P 39%"}, {"frequency_cm-1": 637, "symmetry": "T2", "relative_intensity": null, "raman_active": true, "kinetic_energy": "N 60%, P 40%"}, {"frequency_cm-1": 705, "symmetry": "A2", "relative_intensity": null, "raman_active": false, "kinetic_energy": "P 59%, N 41%"}, {"frequency_cm-1": 706, "symmetry": "E", "relative_intensity": null, "raman_active": true, "kinetic_energy": "N 73%, P 27%"}, {"frequency_cm-1": 732, "symmetry": "T1", "relative_intensity": 0, "raman_active": false, "kinetic_energy": "N 59%, P 41%"}, {"frequency_cm-1": 751, "symmetry": "T2", "relative_intensity": null, "raman_active": true, "kinetic_energy": "N 69%, P 31%", "motion": "stretches P–N"}, {"frequency_cm-1": 764, "symmetry": "T1", "relative_intensity": 30, "raman_active": false, "kinetic_energy": "P 51%, N 49%"}, {"frequency_cm-1": 786, "symmetry": "T2", "relative_intensity": null, "raman_active": true, "kinetic_energy": "N 54%, P 46%"}, {"frequency_cm-1": 798, "symmetry": "T1", "relative_intensity": 0, "raman_active": false, "kinetic_energy": "P 54%, N 46%"}, {"frequency_cm-1": 817, "symmetry": "A2", "relative_intensity": null, "raman_active": false, "kinetic_energy": "P 74%, N 26%", "motion": "stretches P–N"}, {"frequency_cm-1": 821, "symmetry": "A1", "relative_intensity": null, "raman_active": true, "kinetic_energy": "N 52%, P 48%"}, {"frequency_cm-1": 822, "symmetry": "E", "relative_intensity": null, "raman_active": true, "kinetic_energy": "N 54%, P 46%", "motion": "stretches P–N"}, {"frequency_cm-1": 836, "symmetry": "T2", "relative_intensity": null, "raman_active": true, "kinetic_energy": "P 71%, N 29%", "motion": "stretches P–N"}, {"frequency_cm-1": 857, "symmetry": "T1", "relative_intensity": 25, "raman_active": false, "kinetic_energy": "P 54%, N 46%", "motion": "stretches P–N"}, {"frequency_cm-1": 865, "symmetry": "E", "relative_intensity": null, "raman_active": true, "kinetic_energy": "P 62%, N 38%", "motion": "stretches P–N"}, {"frequency_cm-1": 869, "symmetry": "T2", "relative_intensity": null, "raman_active": true, "kinetic_energy": "P 55%, N 45%", "motion": "stretches P–N"}, {"frequency_cm-1": 876, "symmetry": "T2", "relative_intensity": null, "raman_active": true, "kinetic_energy": "P 56%, N 44%", "motion": "stretches P–N"}, {"frequency_cm-1": 882, "symmetry": "A1", "relative_intensity": null, "raman_active": true, "kinetic_energy": "P 58%, N 42%", "motion": "stretches P–N"}, {"frequency_cm-1": 884, "symmetry": "T1", "relative_intensity": 54, "raman_active": false, "kinetic_energy": "N 89%", "motion": "stretches P–N"}, {"frequency_cm-1": 888, "symmetry": "E", "relative_intensity": null, "raman_active": true, "kinetic_energy": "N 84%, P 16%", "motion": "stretches P–N"}, {"frequency_cm-1": 913, "symmetry": "T1", "relative_intensity": 2, "raman_active": false, "kinetic_energy": "N 89%", "motion": "stretches P–N"}, {"frequency_cm-1": 918, "symmetry": "T2", "relative_intensity": null, "raman_active": true, "kinetic_energy": "N 88%", "motion": "stretches P–N"}, {"frequency_cm-1": 923, "symmetry": "E", "relative_intensity": null, "raman_active": true, "kinetic_energy": "N 79%, P 21%", "motion": "stretches P–N"}, {"frequency_cm-1": 935, "symmetry": "T2", "relative_intensity": null, "raman_active": true, "kinetic_energy": "N 80%, P 20%", "motion": "stretches P–N"}, {"frequency_cm-1": 991, "symmetry": "A2", "relative_intensity": null, "raman_active": false, "kinetic_energy": "N 75%, P 25%", "motion": "stretches P–N"}, {"frequency_cm-1": 1003, "symmetry": "T1", "relative_intensity": 35, "raman_active": false, "kinetic_energy": "N 76%, P 24%", "motion": "stretches P–N"}, {"frequency_cm-1": 1005, "symmetry": "T2", "relative_intensity": null, "raman_active": true, "kinetic_energy": "N 74%, P 26%", "motion": "stretches P–N"}, {"frequency_cm-1": 1059, "symmetry": "E", "relative_intensity": null, "raman_active": true, "kinetic_energy": "N 76%, P 24%", "motion": "stretches P–N"}, {"frequency_cm-1": 1061, "symmetry": "T1", "relative_intensity": 13, "raman_active": false, "kinetic_energy": "N 76%, P 24%", "motion": "stretches P–N"}, {"frequency_cm-1": 1110, "symmetry": "E", "relative_intensity": null, "raman_active": true, "kinetic_energy": "N 78%, P 22%", "motion": "stretches P–N"}, {"frequency_cm-1": 1113, "symmetry": "T1", "relative_intensity": 100, "raman_active": false, "kinetic_energy": "N 78%, P 22%", "motion": "stretches P–N"}, {"frequency_cm-1": 1117, "symmetry": "A1", "relative_intensity": null, "raman_active": true, "kinetic_energy": "N 78%, P 22%", "motion": "stretches P–N"}, {"frequency_cm-1": 1193, "symmetry": "T1", "relative_intensity": 4, "raman_active": false, "kinetic_energy": "N 83%, P 17%", "motion": "stretches P–N"}, {"frequency_cm-1": 1198, "symmetry": "T2", "relative_intensity": null, "raman_active": true, "kinetic_energy": "N 88%", "motion": "stretches P–N"}, {"frequency_cm-1": 1213, "symmetry": "A2", "relative_intensity": null, "raman_active": false, "kinetic_energy": "N 90%", "motion": "stretches P–N"}, {"frequency_cm-1": 1217, "symmetry": "E", "relative_intensity": null, "raman_active": true, "kinetic_energy": "N 87%", "motion": "stretches P–N"}, {"frequency_cm-1": 1229, "symmetry": "T2", "relative_intensity": null, "raman_active": true, "kinetic_energy": "N 81%, P 19%", "motion": "stretches P–N"}, {"frequency_cm-1": 1238, "symmetry": "T1", "relative_intensity": 11, "raman_active": false, "kinetic_energy": "N 79%, P 21%", "motion": "stretches P–N"}, {"frequency_cm-1": 1264, "symmetry": "T2", "relative_intensity": null, "raman_active": true, "kinetic_energy": "N 77%, P 23%", "motion": "stretches P–N"}]}, "structure": {"cell": {"a": 10.525}, "sites": [["Rb", "4a", 0.375, 0.375, 0.375], ["Rb", "8c", 0.7619, 0.7619, 0.7619], ["P", "24e", 0.0405, 0.8206, 0.5475], ["N", "8c", 0.1994, 0.1994, 0.1994], ["N", "12d", 0.125, 0.1914, 0.4414], ["N", "24e", 0.0109, 0.3466, 0.2767]], "relaxed_in": "r²SCAN", "starting_structure": "a calculated one from the Materials Project"}, "ground_state": {"method": "r²SCAN", "program": "dft", "energy_above_hull_meV_per_atom": 0, "magnetic_order": "none"}, "notes_on_the_results": {"notes": ["By symmetry, the optical modes are 9A1 + 20E + 29T2, seen in Raman spectra alone; 30T1, seen in infrared spectra alone; and 11A2, seen in neither.", "The Born charges, as means over directions and each element's atoms, are 1.28 for Rb, 3.60 for P and −2.31 for N. A line's dipole needn't follow from the mean Born charges, since their principal values run from 1.04 to 1.82 for Rb, from 2.69 to 4.95 for P and from −4.04 to −1.21 for N. A flat surface's strongest phonon polariton, at which the permittivity is −1, lies at 1167 cm⁻¹."]}, "run_times": {"this_property": ["r²SCAN DFPT Γ-point phonons, permittivity and Born charges with their ground state (80 atoms, 3×3×3 k-mesh, further k-points of its own for the field's response): 9.4 min on 16 vCPUs (Intel Xeon)."]}}